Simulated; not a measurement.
{"formula": "YCo4B", "space_group": "P6/mmm", "property": "vacancy", "of": {"defect": "Co vacancy", "site": ["Co", "2c", "1/3", "2/3", 0], "charge": 0}, "method": {"name": "r²SCAN supercell, relaxed in a fixed cell", "program": "dft", "known_error": "In 25 pure metals the vacancy's energy was 0.3 eV from the measured one on average and up to 1.1 eV off; no alloy or metallic compound was checked, and of magnetic compounds only two oxides, whose O vacancies were 0.3 and 0.9 eV too high."}, "notes": ["It is in a ferromagnetic supercell of 96 atoms that repeats every 10.9 Å.", "In the compound the chemical potential of Co is at most its element's, and wherever it is lower, the vacancy costs less by as much.", "An element's sites are numbered in the order in which the structure lists them.", "The remaining notes are on the crystal's structure and ground state.", "r²SCAN puts the magnetic metals Cr, Fe and Co too low in energy beside many of their compounds, so one that has been made can seem unstable, most of all where that element is among its competing phases.", "r²SCAN can give a metal moments that are too large, or that the real one lacks, and can choose the wrong order."], "caution": "The crystal's structure or ground state is in some doubt; see the notes after the results.", "structure": {"cell": {"a": 5.023, "c": 6.759}, "sites": [["Y", "1a", 0, 0, 0], ["Y", "1b", 0, 0, 0.5], ["Co", "2c", "1/3", "2/3", 0], ["Co", "6i", 0.5, 0, 0.2859], ["B", "2d", "1/3", "2/3", 0.5]], "relaxed_in": "r²SCAN", "starting_structure": "a measured one from the Crystallography Open Database"}, "values": {"formation_energy_with_its_atom_put_in_its_element_eV": 1.24, "the_same_with_no_atom_moved_eV": 1.49, "element_as": "ferromagnetic fcc Co (space group Fm-3m, lower in r²SCAN than its usual form)", "change_of_net_moment_muB": -1.4}, "ground_state": {"method": "r²SCAN", "program": "dft", "energy_above_hull_meV_per_atom": 57, "magnetic_order": "ferromagnetic", "kind_of_order_is_decided_in_this_method": false}, "notes_on_the_results": {"notes": ["Of the sites that DFT relaxed, the cheapest is Co1.", "Relaxing moves the nearest atoms: 6 Co by 0.01 Å inwards; 1 Y by 0.20 Å inwards.", "A learned potential (PET-OMat) finds the crystal itself ready to distort, which may be its own error, so DFT started from the undistorted crystal. Other minima weren't looked for, and one may be lower. Also relaxed: Co2, 0.55 eV higher (its largest move is Y's 0.09 Å); another Co2, 0.57 eV higher (its largest move is Co's 0.10 Å). That comparison is only on the relaxation's coarser k-points.", "The remaining notes are on the crystal's structure and ground state.", "The magnetic order is undecided, since no other order was obtained on this structure.", "A distortion to a lower symmetry strains the crystal by up to 1.4% and shifts atoms by up to 0.03 Å, which is averaged out in the structure that is given."]}, "run_times": {"this_property": ["The learned potential PET-OMat, relaxations of a supercell with a vacancy (95 atoms, 3 defect positions): 82 s on 16 vCPUs (AMD EPYC).", "r²SCAN relaxation in a fixed cell, 4 runs (16 k-points, spin-polarised): from 4.1 min (96 atoms, 6 steps) to 28 min (95 atoms, 12 steps) on 16 vCPUs (Intel Xeon), summing to 51 min.", "r²SCAN single point (12 atoms, 1,176 k-points, spin-polarised): 2.2 min on 16 vCPUs (AMD EPYC).", "r²SCAN single point (12 atoms, 128 k-points, spin-polarised): 17 s on 4 vCPUs (AMD EPYC 9R45).", "r²SCAN single point, 2 runs (95 atoms, spin-polarised): 5.7 min (16 k-points) and 22 min (147 k-points) on 16 vCPUs (Intel Xeon).", "Together these used 22 vCPU-hours.", "Its runs, timed or not, include those on the perfect crystal, but not any shared ones behind its element's energy."]}}